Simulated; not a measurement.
{"material": "AgTaO₃/BaSnO₃ on NdScO₃(001)", "family": "junctions of perovskite oxides", "design": {"substrate": "NdScO3", "face": "001", "first": "AgTaO3", "second": "BaSnO3"}, "junction": "AgTaO₃/BaSnO₃ on NdScO₃(001)", "structure": "perovskite", "substrate": "NdScO₃", "face": "(001)", "method": {"program": "dft", "version": "0.2.0 for most permittivities and relaxations of superlattices", "settings": "PAW at 520 eV. Each layer is relaxed in r²SCAN as a strained bulk crystal. Its band edges are those of a dielectric-dependent hybrid, which is PBE0 with its share of exact exchange set once to the inverse of the layer's electronic permittivity in r²SCAN. r²SCAN adds the shifts from a finer k-mesh and from spin–orbit coupling. The potentials at the atoms of an r²SCAN superlattice line up the two layers, whose middles are held while the interfaces relax, and the barriers are the mean of its two interfaces'."}, "check_against_measurements": {"summary": "The barrier for holes was compared with five measured junctions (Schafranek et al., 2011; Treske et al., 2015; Baniecki et al., 2017; Kim et al., 2019; Hoffmann et al., 2026), which are too few for a verdict. Two of the five are photoemission values that their authors think 0.3 and 0.4 eV too small, and two more junctions were left out since laboratories disagree. Its mean error was 0.58 eV in a value, more than the measured values' mean size of 0.34 eV, and 0.43 eV in a change between two junctions, which beats predicting no change (0.73 eV) only through one of the five. Two barriers calculated as 1.1 eV were measured as 0.16 and 0.30 eV, and one calculated as −0.54 eV as 0.15 eV. HSE06, which hadn't been chosen beforehand, did better on the same five, with 0.37 eV in a value and 0.16 eV in a change. The barrier for electrons did worse than predicting no change, with a mean error of 1.2 eV on six junctions, whose values were derived from valence offsets and gaps, or from tunnelling fits that their authors call underestimates (Kim et al., 2017 and 2019; Cho et al., 2021). Alloys and the gaps are unchecked.", "properties": {"barrier for holes": {"bar": "missed, with too few cases, an error in a change of 0.43 eV, against a bar of 0.35 and 0.73 for predicting no change, and an error in a value of 0.58 eV, against a bar of 0.17", "least_change_taken_as_resolved": "0.75 eV"}}, "failed": {"barrier for electrons": "an error in a change of 0.83 eV, against a bar of 0.13 and 0.27 for predicting no change"}}, "warnings": "An alloy is one small ordered cell, the interfaces are undoped, and the atoms don't vibrate. Whether a layer could be grown, or would relax its strain, separate or take another structure, is untested. Each bulk layer keeps a centre of inversion, so a ferroelectric is calculated unpolarised. The superlattice's free planes can polarise. In five junctions with a titanate, barring their moves in the plane changed the r²SCAN line-up by up to 0.05 eV. Relaxed in the DFT code's r²SCAN, eleven alloys' lattice constants lay from 0.1% below to 0.8% above the interpolated ones, so an alloy's strains can be out by that much. Two B cations in equal amounts are in rock-salt order, whose gap may be far from a random alloy's. The layers share an AO plane at one interface and a BO₂ plane at the other, and the barriers are the mean of the two. Those planes leave no charge even where the cations' valences differ, so any electron gas is left out.", "definitions": "The barrier for electrons is the second layer's conduction edge less the first's, and that for holes is the first's valence edge less the second's. Of the four methods, the last is the result, and the only one that the check against measurements speaks of. The substrate only sets the lattice in the plane. Strain is positive under tension, against a lattice that in an alloy is interpolated linearly between calculated ones.", "barriers_from_the_first_layer_into_the_second_eV": {"r²SCAN": {"electrons": -0.636, "holes": 0.504}, "HSE06": {"electrons": -0.808, "holes": 0.592}, "dielectric-dependent hybrid": {"electrons": -0.656, "holes": 0.986}, "that hybrid with spin–orbit coupling": {"electrons": -0.633, "holes": 1.072}}, "calculated_alignment": "staggered (type II)", "layers": [{"material": "AgTaO₃", "is_an_ordered_model_of_an_alloy": false, "strains_along_the_cell_vectors_in_the_plane_percent": [2.32, 2.32], "principal_strains_in_the_plane_percent": [2.32, 2.32], "strain_along_the_growth_percent": -1.11, "mean_bonds_A": {"Ta–O": 2.006}, "mean_B_O_B_angles_degrees": {"in the plane": 166.7, "across the plane": 159.6}, "electronic_permittivity_r2scan": 5.94, "share_of_exact_exchange": 0.168, "orbitals_of_the_edges_r2scan": {"valence": {"O 2p": 0.621, "Ag 4d": 0.378}, "conduction": {"Ta 5d": 0.999}}, "gap_eV": {"r²SCAN": 2.225, "HSE06": 3.265, "dielectric-dependent hybrid": 3.296, "that hybrid with spin–orbit coupling": 3.193}, "structure_before_relaxing_A": {"symbols": ["O", "O", "O", "O", "O", "O", "O", "O", "O", "O", "O", "O", "Ta", "Ta", "Ta", "Ta", "Ag", "Ag", "Ag", "Ag"], "cell": [[5.683, 0.0, 0.0], [0.0, 5.683, 0.0], [0.0, 0.0, 7.746541]], "positions": [[1.278675, 1.562825, -0.193677], [4.120175, 1.278675, 0.193677], [1.562825, 4.404325, -0.193677], [4.404325, 4.120175, 0.193677], [0.28413, 0.0, 1.936635], [2.55737, 2.8415, 1.936635], [1.278675, 1.562825, 4.066947], [4.120175, 1.278675, 3.679594], [1.562825, 4.404325, 4.066947], [4.404325, 4.120175, 3.679594], [-0.28413, 0.0, 5.809906], [3.12563, 2.8415, 5.809906], [0.0, 0.0, 0.0], [2.8415, 2.8415, 0.0], [0.0, 0.0, 3.873271], [2.8415, 2.8415, 3.873271], [2.8415, 0.0, 1.936635], [0.0, 2.8415, 1.936635], [2.8415, 0.0, 5.809906], [0.0, 2.8415, 5.809906]]}, "structure_after_relaxing_A": {"symbols": ["O", "O", "O", "O", "O", "O", "O", "O", "O", "O", "O", "O", "Ta", "Ta", "Ta", "Ta", "Ag", "Ag", "Ag", "Ag"], "cell": [[5.683, 0.0, 0.0], [0.0, 5.683, 0.0], [0.0, 0.0, 7.766854]], "positions": [[1.421562, 1.419955, 7.531754], [4.263062, 1.421545, 0.2351], [1.419938, 4.261455, 7.531754], [4.261438, 4.263045, 0.2351], [0.350243, -0.000229, 1.941713], [2.491257, 2.841271, 1.941713], [1.421562, 1.419955, 4.118526], [4.263062, 1.421545, 3.648327], [1.419938, 4.261455, 4.118526], [4.261438, 4.263045, 3.648327], [5.332757, 0.000229, 5.82514], [3.191743, 2.841729, 5.82514], [0.0, -0.0, 0.0], [2.8415, 2.8415, 0.0], [0.0, -0.0, 3.883427], [2.8415, 2.8415, 3.883427], [2.863523, 0.000282, 1.941713], [-0.022023, 2.841782, 1.941713], [2.819477, -0.000282, 5.82514], [0.022023, 2.841218, 5.82514]]}}, {"material": "BaSnO₃", "is_an_ordered_model_of_an_alloy": false, "strains_along_the_cell_vectors_in_the_plane_percent": [-2.72, -2.72], "principal_strains_in_the_plane_percent": [-2.72, -2.72], "strain_along_the_growth_percent": 2.09, "mean_bonds_A": {"Sn–O": 2.046}, "mean_B_O_B_angles_degrees": {"in the plane": 171.5, "across the plane": 179.9}, "electronic_permittivity_r2scan": 4.25, "share_of_exact_exchange": 0.235, "orbitals_of_the_edges_r2scan": {"valence": {"O 2p": 0.995}, "conduction": {"O 2s": 0.259, "O 2p": 0.055, "Sn 5s": 0.634, "Ba 5s": 0.008, "Ba 6s": 0.045}}, "gap_eV": {"r²SCAN": 2.093, "HSE06": 3.049, "dielectric-dependent hybrid": 3.625, "that hybrid with spin–orbit coupling": 3.632}, "structure_before_relaxing_A": {"symbols": ["O", "O", "O", "O", "O", "O", "O", "O", "O", "O", "O", "O", "Sn", "Sn", "Sn", "Sn", "Ba", "Ba", "Ba", "Ba"], "cell": [[5.683, 0.0, 0.0], [0.0, 5.683, 0.0], [0.0, 0.0, 8.399927]], "positions": [[1.278675, 1.562825, -0.209994], [4.120175, 1.278675, 0.209994], [1.562825, 4.404325, -0.209994], [4.404325, 4.120175, 0.209994], [0.284156, 0.0, 2.099982], [2.557344, 2.8415, 2.099982], [1.562825, 1.278675, 4.409958], [4.404325, 1.562825, 3.98997], [1.278675, 4.120175, 4.409958], [4.120175, 4.404325, 3.98997], [-0.284156, 0.0, 6.299945], [3.125656, 2.8415, 6.299945], [0.0, 0.0, 0.0], [2.8415, 2.8415, 0.0], [0.0, 0.0, 4.199964], [2.8415, 2.8415, 4.199964], [2.8415, 0.0, 2.099982], [0.0, 2.8415, 2.099982], [2.8415, 0.0, 6.299945], [0.0, 2.8415, 6.299945]]}, "structure_after_relaxing_A": {"symbols": ["O", "O", "O", "O", "O", "O", "O", "O", "O", "O", "O", "O", "Sn", "Sn", "Sn", "Sn", "Ba", "Ba", "Ba", "Ba"], "cell": [[5.683, 0.0, 0.0], [0.0, 5.683, 0.0], [0.0, -0.00079, 8.434666]], "positions": [[1.314702, 1.526013, 8.433425], [4.156202, 1.314697, 0.001241], [1.526798, 4.367513, 8.433425], [4.368298, 4.156197, 0.001241], [0.001908, -0.000198, 2.108667], [2.839592, 2.841302, 2.108667], [1.526798, 1.314302, 4.218574], [4.368298, 1.526408, 4.216092], [1.314702, 4.155802, 4.218574], [4.156202, 4.367908, 4.216092], [5.681092, -0.000593, 6.326], [2.843408, 2.840907, 6.326], [-0.0, 0.0, -0.0], [2.8415, 2.8415, -0.0], [-0.0, -0.000395, 4.217333], [2.8415, 2.841105, 4.217333], [2.841884, -0.000198, 2.108667], [-0.000384, 2.841302, 2.108667], [2.841116, -0.000593, 6.326], [0.000384, 2.840907, 6.326]]}}], "superlattice": {"thicknesses_A": {"AgTaO₃": 21.4, "BaSnO₃": 27.4}, "atoms_held": [1, 3, 6, 8, 11, 14, 17, 20, 23, 26, 29, 31, 34, 36, 39, 42, 45, 48, 51, 53, 56, 59, 63, 66, 70, 73, 76, 79, 82, 85, 89, 92, 95, 98, 102, 105, 108, 111, 115, 118], "structure_before_relaxing_A": {"symbols": ["O", "O", "O", "O", "O", "O", "O", "O", "O", "O", "O", "O", "O", "O", "O", "O", "O", "O", "O", "O", "O", "O", "O", "O", "O", "O", "O", "O", "O", "O", "O", "O", "O", "Ta", "Ta", "Ta", "Ta", "Ta", "Ta", "Ta", "Ta", "Ta", "Ta", "Ta", "Ag", "Ag", "Ag", "Ag", "Ag", "Ag", "Ag", "Ag", "Ag", "Ag", "Ag", "O", "O", "O", "O", "O", "O", "O", "O", "O", "O", "O", "O", "O", "O", "O", "O", "O", "O", "O", "O", "O", "O", "O", "O", "O", "O", "O", "O", "O", "O", "O", "O", "O", "O", "O", "O", "O", "O", "O", "Sn", "Sn", "Sn", "Sn", "Sn", "Sn", "Sn", "Sn", "Sn", "Sn", "Sn", "Sn", "Sn", "Ba", "Ba", "Ba", "Ba", "Ba", "Ba", "Ba", "Ba", "Ba", "Ba", "Ba", "Ba", "Ba"], "cell": [[5.683, 0.0, 0.0], [0.0, 5.683, 0.0], [0.0, -0.002568, 48.771513]], "positions": [[1.421562, 1.417388, 48.536413], [1.421562, 1.419955, 7.531754], [1.421562, 1.419955, 15.298608], [4.263062, 1.421545, 8.001954], [4.263062, 1.421545, 15.768808], [1.419938, 4.258888, 48.536413], [1.419938, 4.261455, 7.531754], [1.419938, 4.261455, 15.298608], [4.261438, 4.263045, 8.001954], [4.261438, 4.263045, 15.768808], [0.350243, 5.682771, 1.941713], [0.350243, -0.000229, 9.708567], [0.350243, -0.000229, 17.475421], [2.491257, 2.841271, 1.941713], [2.491257, 2.841271, 9.708567], [2.491257, 2.841271, 17.475421], [1.421562, 1.419955, 4.118526], [1.421562, 1.419955, 11.88538], [1.421562, 1.419955, 19.652234], [4.263062, 1.421545, 3.648327], [4.263062, 1.421545, 11.415181], [4.263062, 1.421545, 19.182035], [1.419938, 4.261455, 4.118526], [1.419938, 4.261455, 11.88538], [1.419938, 4.261455, 19.652234], [4.261438, 4.263045, 3.648327], [4.261438, 4.263045, 11.415181], [4.261438, 4.263045, 19.182035], [5.332757, 0.000229, 5.82514], [5.332757, 0.000229, 13.591994], [3.191743, 2.841729, 5.82514], [3.191743, 2.841729, 13.591994], [3.191743, 2.841729, 21.358848], [0.0, 0.0, 0.0], [0.0, 0.0, 7.766854], [0.0, 0.0, 15.533708], [2.8415, 2.8415, 7.766854], [2.8415, 2.8415, 15.533708], [0.0, 0.0, 3.883427], [0.0, 0.0, 11.650281], [0.0, 0.0, 19.417135], [2.8415, 2.8415, 3.883427], [2.8415, 2.8415, 11.650281], [2.8415, 2.8415, 19.417135], [2.863523, 0.000282, 1.941713], [2.863523, 0.000282, 9.708567], [2.863523, 0.000282, 17.475421], [5.660977, 2.841782, 1.941713], [5.660977, 2.841782, 9.708567], [5.660977, 2.841782, 17.475421], [2.819477, -0.000282, 5.82514], [2.819477, -0.000282, 13.591994], [0.022023, 2.841218, 5.82514], [0.022023, 2.841218, 13.591994], [0.022023, 2.841218, 21.358848], [1.314702, 1.526606, 23.466274], [1.314702, 1.525816, 31.90094], [1.314702, 1.525026, 40.335606], [4.156202, 1.3145, 23.468756], [4.156202, 1.31371, 31.903422], [4.156202, 1.31292, 40.338088], [4.156202, 1.314697, 0.001241], [1.526798, 4.368106, 23.466274], [1.526798, 4.367316, 31.90094], [1.526798, 4.366526, 40.335606], [4.368298, 4.156, 23.468756], [4.368298, 4.15521, 31.903422], [4.368298, 4.15442, 40.338088], [4.368298, 4.156197, 0.001241], [0.001908, -0.000395, 25.576182], [0.001908, -0.001185, 34.010848], [0.001908, -0.001975, 42.445514], [2.839592, 2.841105, 25.576182], [2.839592, 2.840315, 34.010848], [2.839592, 2.839525, 42.445514], [1.526798, 1.314105, 27.686089], [1.526798, 1.313315, 36.120755], [1.526798, 1.312525, 44.555421], [4.368298, 1.526211, 27.683607], [4.368298, 1.525421, 36.118273], [4.368298, 1.524631, 44.552939], [1.314702, 4.155605, 27.686089], [1.314702, 4.154815, 36.120755], [1.314702, 4.154025, 44.555421], [4.156202, 4.367711, 27.683607], [4.156202, 4.366921, 36.118273], [4.156202, 4.366131, 44.552939], [5.681092, -0.0, 21.358849], [5.681092, -0.00079, 29.793515], [5.681092, -0.00158, 38.228181], [5.681092, -0.00237, 46.662847], [2.843408, 2.84071, 29.793515], [2.843408, 2.83992, 38.228181], [2.843408, 2.83913, 46.662847], [-0.0, -0.000197, 23.467515], [-0.0, -0.000987, 31.902181], [-0.0, -0.001777, 40.336847], [2.8415, 2.841303, 23.467515], [2.8415, 2.840513, 31.902181], [2.8415, 2.839723, 40.336847], [2.8415, 2.8415, -0.0], [-0.0, -0.000592, 27.684848], [-0.0, -0.001382, 36.119514], [-0.0, -0.002172, 44.55418], [2.8415, 2.840908, 27.684848], [2.8415, 2.840118, 36.119514], [2.8415, 2.839328, 44.55418], [2.841884, -0.000395, 25.576182], [2.841884, -0.001185, 34.010848], [2.841884, -0.001975, 42.445514], [5.682616, 2.841105, 25.576182], [5.682616, 2.840315, 34.010848], [5.682616, 2.839525, 42.445514], [2.841116, -0.0, 21.358849], [2.841116, -0.00079, 29.793515], [2.841116, -0.00158, 38.228181], [2.841116, -0.00237, 46.662847], [0.000384, 2.84071, 29.793515], [0.000384, 2.83992, 38.228181], [0.000384, 2.83913, 46.662847]]}, "structure_after_relaxing_A": {"symbols": ["O", "O", "O", "O", "O", "O", "O", "O", "O", "O", "O", "O", "O", "O", "O", "O", "O", "O", "O", "O", "O", "O", "O", "O", "O", "O", "O", "O", "O", "O", "O", "O", "O", "Ta", "Ta", "Ta", "Ta", "Ta", "Ta", "Ta", "Ta", "Ta", "Ta", "Ta", "Ag", "Ag", "Ag", "Ag", "Ag", "Ag", "Ag", "Ag", "Ag", "Ag", "Ag", "O", "O", "O", "O", "O", "O", "O", "O", "O", "O", "O", "O", "O", "O", "O", "O", "O", "O", "O", "O", "O", "O", "O", "O", "O", "O", "O", "O", "O", "O", "O", "O", "O", "O", "O", "O", "O", "O", "O", "Sn", "Sn", "Sn", "Sn", "Sn", "Sn", "Sn", "Sn", "Sn", "Sn", "Sn", "Sn", "Sn", "Ba", "Ba", "Ba", "Ba", "Ba", "Ba", "Ba", "Ba", "Ba", "Ba", "Ba", "Ba", "Ba"], "cell": [[5.683, 0.0, 0.0], [0.0, 5.683, 0.0], [0.0, -0.002568, 48.771513]], "positions": [[1.385456, 1.421946, 48.562189], [1.421562, 1.419955, 7.531754], [1.515136, 1.3276, 15.301118], [4.263062, 1.421545, 8.001954], [4.37101, 1.508259, 15.754426], [1.404151, 4.319429, 48.546879], [1.419938, 4.261455, 7.531754], [1.349795, 4.17143, 15.31443], [4.261438, 4.263045, 8.001954], [4.181371, 4.344953, 15.762388], [0.269051, 5.715047, 1.941536], [0.350243, -0.000229, 9.708567], [0.281011, -0.025853, 17.466134], [2.536171, 2.936692, 1.979362], [2.491257, 2.841271, 9.708567], [2.533509, 2.777791, 17.465116], [1.314299, 1.502668, 4.105727], [1.421562, 1.419955, 11.88538], [1.39536, 1.406295, 19.577408], [4.12263, 1.259248, 3.651409], [4.263062, 1.421545, 11.415181], [4.212403, 1.362598, 19.293357], [1.535163, 4.362024, 4.125595], [1.419938, 4.261455, 11.88538], [1.411563, 4.248261, 19.550494], [4.426558, 4.097064, 3.680554], [4.261438, 4.263045, 11.415181], [4.21905, 4.258586, 19.255181], [5.332021, 0.00401, 5.827209], [5.332757, 0.000229, 13.591994], [3.182233, 2.832816, 5.825578], [3.191743, 2.841729, 13.591994], [3.012239, 2.850604, 21.368053], [0.034828, 0.015897, 0.012186], [0.0, 0.0, 7.766854], [0.150737, -0.007083, 15.503363], [2.8415, 2.8415, 7.766854], [3.000462, 2.850698, 15.553408], [0.022697, -0.181483, 3.904122], [0.0, 0.0, 11.650281], [-0.005611, 0.073333, 19.418937], [2.835687, 2.65626, 3.872648], [2.8415, 2.8415, 11.650281], [2.813152, 2.914707, 19.418966], [2.887651, -0.102798, 1.937875], [2.863523, 0.000282, 9.708567], [2.88798, 0.043416, 17.4323], [5.671624, 2.762059, 1.930992], [5.660977, 2.841782, 9.708567], [5.70835, 2.867157, 17.495405], [2.838762, -0.044651, 5.847037], [2.819477, -0.000282, 13.591994], [0.000391, 2.791709, 5.841088], [0.022023, 2.841218, 13.591994], [-0.029677, 2.89121, 21.606332], [1.251454, 1.587143, 23.328232], [1.314702, 1.525816, 31.90094], [1.315846, 1.530913, 40.332406], [4.08824, 1.267071, 23.569141], [4.156202, 1.31371, 31.903422], [4.158848, 1.319625, 40.34976], [4.287251, 1.403343, 0.019953], [1.566552, 4.428403, 23.495479], [1.526798, 4.367316, 31.90094], [1.528974, 4.372246, 40.331816], [4.374367, 4.146375, 23.547284], [4.368298, 4.15521, 31.903422], [4.368529, 4.160775, 40.349256], [4.304314, 4.30598, 0.006995], [0.041648, 0.028681, 25.586251], [0.001908, -0.001185, 34.010848], [0.026336, 0.006023, 42.447438], [2.784881, 2.819927, 25.586602], [2.839592, 2.840315, 34.010848], [2.820773, 2.849938, 42.448426], [1.521665, 1.314928, 27.729616], [1.526798, 1.313315, 36.120755], [1.485219, 1.36974, 44.590406], [4.360591, 1.52163, 27.685261], [4.368298, 1.525421, 36.118273], [4.330663, 1.494463, 44.518773], [1.313232, 4.157375, 27.705648], [1.314702, 4.154815, 36.120755], [1.36252, 4.213431, 44.593866], [4.16075, 4.358854, 27.667323], [4.156202, 4.366921, 36.118273], [4.203774, 4.338131, 44.52329], [5.565717, -0.068699, 21.367752], [5.669614, -0.006105, 29.798856], [5.681092, -0.00158, 38.228181], [5.611818, 0.021142, 46.689048], [2.850564, 2.846204, 29.798794], [2.843408, 2.83992, 38.228181], [2.922873, 2.852649, 46.656312], [-0.016153, 0.00813, 23.480279], [0.0, -0.000987, 31.902181], [0.00321, 0.003494, 40.33733], [2.835584, 2.848694, 23.480474], [2.8415, 2.840513, 31.902181], [2.841263, 2.845187, 40.336396], [2.837008, 2.857793, -0.013119], [-0.000103, 0.000824, 27.692107], [0.0, -0.001382, 36.119514], [0.000553, 0.011556, 44.556473], [2.834172, 2.837814, 27.692053], [2.8415, 2.840118, 36.119514], [2.848781, 2.852574, 44.553336], [2.841478, -0.00945, 25.615934], [2.841884, -0.001185, 34.010848], [2.846032, 0.008535, 42.448938], [5.672143, 2.843617, 25.568186], [5.682616, 2.840315, 34.010848], [5.684405, 2.849979, 42.448684], [2.825315, 0.028211, 21.480899], [2.840858, -0.003029, 29.798416], [2.841116, -0.00158, 38.228181], [2.852105, 0.013712, 46.650508], [-0.001206, 2.838773, 29.793923], [0.000384, 2.83992, 38.228181], [0.003567, 2.854424, 46.649508]]}}, "run_times": ["r²SCAN relaxation of a strained layer in the DFT code, 4 runs (20 atoms): 24 to 38 s each on 16 vCPUs (AMD EPYC).", "r²SCAN bands and permittivity of a strained layer in the DFT code, 2 runs (20 atoms): 74 to 78 s each on 16 vCPUs (AMD EPYC).", "r²SCAN, HSE06, dielectric-dependent hybrid and spin–orbit levels of a strained layer in the DFT code, 2 runs (20 atoms): 111 to 117 s each on 16 vCPUs (AMD EPYC).", "r²SCAN relaxation of the superlattice (120 atoms): 472 s on 16 vCPUs (Intel Xeon)."]}